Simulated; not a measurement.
{"formula": "Zn2GaF8", "space_group": "P-1", "property": "Bader charges", "method": {"name": "r²SCAN+rVV10, with Bader's analysis of the density", "program": "our DFT code", "known_error": "In our tests on over 100 crystals, our DFT code's and VASP's mean charges of an element differed by 0.01 e in the median, and by about 0.3 e at most, in perchlorates, where our DFT code's match a calculation with all the electrons."}, "notes": ["Sites are numbered by element in the order of the structure's list, and are given only where an element's atoms differ by 0.05 e or more.", "A Bader charge is not an oxidation state: in a salt it's usually smaller, and in an alloy it also counts how the atoms share the space.", "Our own script averages the atoms' charges, and gives any maximum of the density on a bond between two like atoms of a non-metal or metalloid to those atoms.", "Electrons between the atoms, as in an electride, count as an atom's unless the density has a maximum there.", "The remaining notes are on the crystal's structure and ground state.", "Without a U, r²SCAN+rVV10 can turn an insulating oxide or halide with moments into a metal.", "r²SCAN+rVV10 can give a metal moments that are too large, or that the real one lacks, and can choose the wrong order."], "caution": "The crystal's structure or ground state is in some doubt; see the notes after the results.", "structure": {"cell": {"a": 2.99, "b": 4.735, "c": 9.574, "alpha": 99.72, "beta": 90.89, "gamma": 106.35}, "sites": [["Zn", "2i", 0.2761, 0.5217, 0.3532], ["Ga", "1a", 0, 0, 0], ["F", "2i", 0.1162, 0.2489, 0.1769], ["F", "2i", 0.101, 0.2395, 0.6825], ["F", "2i", 0.3578, 0.7062, 0.5679], ["F", "2i", 0.405, 0.7826, 0.0579]], "relaxed_in": "r²SCAN+rVV10", "starting_structure": "a calculated one from the Alexandria database"}, "values": {"mean_charges_e": {"Zn": 1.65, "Ga": 2.21, "F": -0.69}, "charges_of_unlike_sites_e": {"F1": -0.73, "F2": -0.62, "F3": -0.67, "F4": -0.73}, "mean_basin_volumes_Å3": {"Zn": 8.0, "Ga": 6.7, "F": 13.2}}, "ground_state": {"method": "r²SCAN+rVV10", "program": "our DFT code", "energy_above_hull_meV_per_atom": 113, "magnetic_order": "ferromagnetic", "kind_of_order_is_decided_in_this_method": false}, "notes_on_the_results": {"notes": ["The remaining notes are on the crystal's structure and ground state.", "The crystal's relaxation moved far from the starting structure.", "The magnetic order is undecided, since the lowest states are too close to rank with confidence.", "The ground state's Fermi level lies about 0.3 eV below a gap of about 5.5 eV, with 1 hole between them for every 11 atoms."]}, "run_times": {"this_property": ["Our DFT code, r²SCAN+rVV10 single point with Bader charges (11 atoms, 800 k-points, spin-polarised): 88 s on 16 vCPUs (AMD EPYC)."]}}